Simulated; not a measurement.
{"property": "binding of a point defect to a dislocation", "host": "ZnSe", "host_structure": "zinc-blende", "dislocation": "30° Shockley partial", "burgers_vector": "1/6⟨112⟩, 2.31 Å long", "line": "⟨110⟩", "glide_plane": "{111}", "core": "Se core", "form": "a bonding that the learned potential proposed", "defect": "interstitial H", "series": ["Interstitials at the 30° Shockley partial (Se core) in ZnSe, by defect", "Interstitial H at the dislocations of ZnSe, by dislocation"], "definition": "The defect's energy in the perfect crystal less that at its best place found at the core, each over the same cell without it, so that a positive value means attraction. The defect is defined by the atoms added and removed, and may take any shape. The main value has the Fermi level at the middle of each method's own gap, and on each side the charge that HSE06 makes stable there, among those found. The cores' own bands keep their filling.", "cell": "A periodic cell of 576 atoms, 16.0 Å long along the line, has two straight dislocations of opposite sign, joined by a ribbon of intrinsic stacking fault. Each lies 19 Å from the nearest other, and the cell was strained to cancel its mean stress, except along the line. The two cores are chemically unlike, and can carry opposite charges, which shifts each one's electrostatic potential. One dislocation takes the defect.", "method": "Plane-wave PAW DFT in our DFT code, at 0 K, with no vibrations or spin–orbit coupling. Every run has a cutoff of 330 eV (the middle of its fade, and below the program's default for many elements), with our DFT code's larger frozen core for Se, and Gaussian smearing of 0.01 eV. r²SCAN relaxed the structures, at its own lattice. The values in HSE06 and a dielectric-dependent r²SCAN hybrid (15.6% exact exchange, which is 1/ε∞ in r²SCAN) are single points on those. Each supercell's energy follows our DFT code's search for lower electronic states, magnetic ones included. The reference is a perfect supercell of 576 atoms with the same length along the line. Forces are under 0.02 eV/Å, at the k-point (¼, ¼, ¼). Charged cells have Kumagai and Oba's correction, with r²SCAN's static permittivity (a mean of 9.5), and the two cells are aligned by the potential at the atoms farthest from the cores. A charge counts only where our own test finds its carriers bound to the defect, and not spread through the cell or along a core. A carrier that only a hybrid's own relaxation would trap is missed.", "search": "At the core the learned potential PET-MAD made 96 relaxations, from unlike hollows and other places and from random leaps. At each charge of the main search another learned potential relaxed 76 starts. DFT relaxed 14 structures: the lowest of those, and at other charges its own lowest. The perfect crystal was searched likewise, with 17 in DFT.", "known_errors": "This kind of calculation missed its small check against measurements. In Si, r²SCAN binds neutral O 44% and neutral B 90% more strongly than measured, and neutral Au 53% more weakly, though measurements average over sites. A weaker check of sites, mostly against images of nitride alloys, passed with 9 of 10: in eight cases in GaN, AlN and diamond (four from one experiment) r²SCAN puts the solute on the observed side of the core, as its size alone would, and in GaN it picks the dislocation that gathers more Al, but not the one that gathers more Mg. Binding energies in other hosts, and the charge levels, are unchecked. In 15 repeats, a cell with 1.8 times the atoms changed r²SCAN's binding by 0.025 eV (3%) on average, and by up to 0.08 eV (20%) for a charged dopant in GaAs. In 5, a longer line changed it by 0.016 eV (1%) on average. In 29 random cases, two searches from different seeds, one twice as wide and neither with exchanges of atoms, gave main values within 0.05 eV in 25. For a vacancy and an interstitial in SiC they differed by 0.6 and 0.7 eV (19 and 66%). In 6 cases the energy at some charge differed by over 0.1 eV, so the other charges and the levels are less sure. On 67 bindings in 14 semiconductors, r²SCAN in VASP differed by 0.024 eV (2%) on average, and at most by 0.18 eV (43%), for Cu in InP. That leaves out five in which VASP ended in another spin state, and those in which it gave no value. In 58 tests of r²SCAN, PBEsol and RPBE on small cells, these settings gave forces within 0.5% of those at 600 eV with the default cores.", "doubts": ["A charged defect's binding here includes the electrostatic potential of a charged line, which depends on the distance to the other core, and in a real crystal on its screening.", "Some of these results are doubtful; see the notes after them."], "charge": {"at_the_core": 1, "in_the_perfect_crystal": 1}, "binding_energy_eV": {"r²SCAN": 1.72, "HSE06": 1.77, "dielectric-dependent r²SCAN hybrid": 1.8}, "agreement": "All find attraction. They span 0.08 eV, or 5% of their mean size.", "by_charge": {"+2": {"r²SCAN at the core": "1 Se at 1.56 Å, 1.0 μB, but not stable while the clean core is neutral, so the core itself may hold these carriers", "r²SCAN in the perfect crystal": "not calculated"}, "+1": {"r²SCAN at the core": "1 Se at 1.52 Å, 0.0 μB", "r²SCAN in the perfect crystal": "1 Se at 1.47 Å, 0.0 μB", "binding_eV": {"r²SCAN": 1.72, "HSE06": 1.77}}, "0": {"r²SCAN at the core": "leaves electrons in a band", "r²SCAN in the perfect crystal": "1 Zn at 1.84 Å, 1.0 μB"}, "−1": {"r²SCAN at the core": "2 Zn at 1.69–1.75 Å, 0.0 μB, but not stable while the clean core is neutral, so the core itself may hold these carriers", "r²SCAN in the perfect crystal": "2 Zn at 1.74 Å, 0.0 μB"}}, "charge_levels": {"about": "Transitions between the charges that count, in eV above the perfect crystal's valence edge, so with no shallow, hydrogen-like ones. HSE06 has only the charges that r²SCAN makes stable, or nearly so, in or near its gap, at the core or in the crystal. The core's are given only within the window in which the clean core stays neutral, as judged by the clean array's bands and by opening or forming a bond to trap two carriers, with like trials of one. Here it's narrowed by a deeper trap, which separate runs found by relaxing a guest's charged form without the guest.", "r²SCAN": {"crystal's_gap": 1.88, "in_the_perfect_crystal": {"+1/−1": 1.31}, "window": [0.73, 1.77], "at_the_core": "none found", "binding_eV_with_the_Fermi_level_at_the_window's_ends": [1.72, 0.8]}, "HSE06": {"crystal's_gap": 2.42, "in_the_perfect_crystal": {"+1/−1": 1.72}, "window": [1.09, 2.31], "at_the_core": "none found", "binding_eV_with_the_Fermi_level_at_the_window's_ends": [1.77, 0.59]}}, "by_place": {"about": "r²SCAN's binding at each unlike place that it relaxed, with the charge +1 there and in the perfect crystal.", "columns": ["x from the core's middle (Å)", "y", "the clean site's volume (% over the crystal's)", "nearest atoms", "binding (eV)"], "rows": [[-2.1, -0.5, 0.4, "1 Se at 1.52 Å", 1.72], [-1.8, -0.4, 0.5, "1 Se at 1.53 Å", 1.69]]}, "structures_in_r²SCAN": {"about": "Of the main states. Atoms are given in Å from the guest, with z along the line, and at the core y normal to {111}. The crystal's nearest neighbours are 2.45 Å apart. An interstitial's clean site is the six nearest atoms of the clean cell. A Löwdin charge depends on its basis, and suits only a comparison of the two places.", "clean_core": {"period_ang": 8.01, "in_8.01_ang_of_line": {"rings_of_3_4_5_or_7_atoms": {"4": 1}, "atoms_without_their_four_usual_neighbours": {"Se bonded to 3 Zn": 2}}, "shortest_and_longest_bonds_ang": {"Zn–Se": [2.36, 2.58]}, "least_and_greatest_bond_angle_deg": [85, 134]}, "at_the_core": {"ang_from_the_core's_middle": 2.1, "side": "level with its middle", "clean_site's_Voronoi_volume_percent_over_the_crystal's": 0.4, "electron's_potential_energy_at_the_clean_site_over_the_far_atoms'_eV": 0.68, "nearest_atoms": "1 Se at 1.52 Å", "host_atoms_that_moved_over_0.3_bonds": 5, "Lowdin_charge_e": 0.08, "moment_added_to_the_cell_muB": 0.0, "charge_correction_eV": 0.08, "atoms": ["H 0.00 0.00 0.00", "Se 0.15 -0.02 1.52", "Se 0.11 0.02 -2.29", "Zn 2.40 0.98 1.30", "Zn -2.02 1.01 -1.86", "Zn 0.17 -2.47 1.74", "Zn -2.04 0.97 2.22", "Se -3.18 0.17 0.14", "Zn 0.13 -2.35 -2.28", "Se 1.30 -3.20 -0.30", "Se 3.48 0.15 -0.72", "Zn 2.24 0.98 -2.74", "Zn -3.27 -2.28 -0.01", "Se 1.99 3.38 0.87", "Se -1.65 3.43 -1.46", "Zn 3.56 -2.29 -0.51", "Se -2.17 -3.15 1.97", "Se -2.17 -3.16 -2.04", "Zn 0.73 4.15 -1.20"]}, "in_the_perfect_crystal": {"nearest_atoms": "1 Se at 1.47 Å", "host_atoms_that_moved_over_0.3_bonds": 1, "Lowdin_charge_e": 0.02, "moment_added_to_the_cell_muB": 0.0, "charge_correction_eV": 0.08, "atoms": ["H 0.00 0.00 0.00", "Se 0.00 1.47 -0.01", "Zn 0.00 -2.11 -0.02", "Zn -1.24 1.99 2.13", "Zn 2.48 1.99 -0.02", "Zn -1.24 1.99 -2.16", "Se 1.19 -2.23 2.03", "Se -2.37 -2.23 -0.02", "Se 1.19 -2.23 -2.07", "Se 0.01 1.08 4.00", "Se -3.48 1.08 1.99", "Se 3.48 1.08 2.00", "Se -3.48 1.08 -2.02", "Se 3.48 1.08 -2.03", "Se 0.01 1.08 -4.03", "Zn -0.03 -1.38 4.02", "Zn -3.48 -1.38 2.03", "Zn 3.52 -1.38 1.97", "Zn -3.48 -1.38 -2.07", "Zn 3.52 -1.38 -2.01", "Zn -0.03 -1.38 -4.06"]}}, "notes_on_the_results": {"doubts": ["Atoms over two bonds from the defect moved by up to 1.3 Å, so the core has shifted or been rebuilt, and the value holds for one defect in each 16 Å of line."]}, "run_times": ["r²SCAN relaxation of the host alone in the dipole's cell, with a search for lower electronic states, in our DFT code (576 atoms): 45 s on one H100.", "a search of a defect's sites and shapes, with the learned potential PET-MAD, 2 runs (576 atoms): 448 to 542 s each on 16 vCPUs (AMD EPYC, Intel Xeon).", "r²SCAN relaxation of the defect in the dipole's cell, with a search for lower electronic states, in our DFT code, 14 runs (577 atoms): 48 to 154 s each on one H100.", "relaxations with a learned potential, and not DFT, 11 runs (577 atoms): 14 to 27 s each on one shared H100.", "r²SCAN relaxation of the host after the guest has left, in the dipole's cell, with a search for lower electronic states, in our DFT code, 6 runs (576 atoms): 48 to 54 s each on one H100.", "HSE06 single point of the defect in the dipole's cell, with a search for lower electronic states, in our DFT code, 3 runs (577 atoms): 101 to 103 s each on one H100.", "HSE06 single point of the host alone in the dipole's cell, with a search for lower electronic states, in our DFT code (576 atoms): 102 s on one H100.", "r²SCAN relaxation of carriers that the clean core traps, in the dipole's cell, with a search for lower electronic states, in our DFT code, 7 runs (576 atoms): 47 to 299 s each on one H100.", "HSE06 single point of carriers that the clean core traps, in the dipole's cell, with a search for lower electronic states, in our DFT code, 3 runs (576 atoms): 99 to 110 s each on one H100.", "dielectric-dependent r²SCAN hybrid single point of the defect in the dipole's cell, with a search for lower electronic states, in our DFT code (577 atoms): 139 s on one H100.", "dielectric-dependent r²SCAN hybrid single point of the host alone in the dipole's cell, with a search for lower electronic states, in our DFT code (576 atoms): 134 s on one H100.", "r²SCAN relaxation of the host alone in the perfect supercell, with a search for lower electronic states, in our DFT code (576 atoms): 46 s on one H100.", "r²SCAN relaxation of the defect in the perfect supercell, with a search for lower electronic states, in our DFT code, 17 runs (577 atoms): 45 to 97 s each on one H100.", "HSE06 single point of the defect in the perfect supercell, with a search for lower electronic states, in our DFT code, 2 runs (577 atoms): 101 s each on one H100.", "HSE06 single point of the host alone in the perfect supercell, with a search for lower electronic states, in our DFT code (576 atoms): 96 s on one H100.", "dielectric-dependent r²SCAN hybrid single point of the defect in the perfect supercell, with a search for lower electronic states, in our DFT code (577 atoms): 137 s on one H100.", "dielectric-dependent r²SCAN hybrid single point of the host alone in the perfect supercell, with a search for lower electronic states, in our DFT code (576 atoms): 143 s on one H100."]}